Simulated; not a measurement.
{"formula": "Li2Ca7TlN2", "space_group": "Cmmm", "property": "electric field gradients and quadrupole couplings", "method": {"name": "r²SCAN", "program": "dft", "known_error": "In our tests on 74 crystals, 83 quadrupole couplings of various elements lay typically 10% from the measured ones, and within 25% four times in five, though small ones can be far off."}, "notes": ["The gradients are for atoms at rest. Vzz is the tensor's principal value of largest size. A coupling is the size of eQVzz/h, for the isotope's tabulated quadrupole moment Q (Stone, IAEA, INDC(NDS)-0833, 2021). A site's number counts its element's sites in the structure's order.", "Spin–orbit coupling is left out, which can move the gradients at and beside Tl. In our tests it moved some heavy elements' by next to nothing, and Bi's in Bi₂Se₃ by over half.", "We haven't compared a gradient at Tl with measurement, so the known error doesn't cover it."], "caution": "Some of these results are doubtful; see the notes after them.", "structure": {"cell": {"a": 4.901, "b": 25.885, "c": 4.933}, "sites": [["Li", "4i", 0, 0.2137, 0], ["Ca", "2c", 0.5, 0, 0.5], ["Ca", "4i", 0, 0.4079, 0], ["Ca", "4j", 0, 0.0914, 0.5], ["Ca", "4j", 0, 0.3126, 0.5], ["Tl", "2a", 0, 0, 0], ["N", "4j", 0, 0.4011, 0.5]], "relaxed_in": "r²SCAN", "starting_structure": "a calculated one, made by putting other elements into a structure from the Materials Project or the Crystallography Open Database and relaxing it with the learned potential PET-OMat"}, "values": {"sites": {"Li": {"Vzz_1e21_V_per_m2": 0.02}, "Ca1": {"Vzz_1e21_V_per_m2": -5.73, "asymmetry": 0.03, "isotope": "43Ca", "quadrupole_coupling_size_MHz": 5.65, "highest_NQR_line_MHz": 1.21}, "Ca2": {"Vzz_1e21_V_per_m2": -7.97, "asymmetry": 0.04, "isotope": "43Ca", "quadrupole_coupling_size_MHz": 7.86, "highest_NQR_line_MHz": 1.68}, "Ca3": {"Vzz_1e21_V_per_m2": -8.28, "asymmetry": 0.06, "isotope": "43Ca", "quadrupole_coupling_size_MHz": 8.17, "highest_NQR_line_MHz": 1.75}, "Ca4": {"Vzz_1e21_V_per_m2": -6.0, "asymmetry": 0.06, "isotope": "43Ca", "quadrupole_coupling_size_MHz": 5.92, "highest_NQR_line_MHz": 1.27}, "Tl": {"Vzz_1e21_V_per_m2": -16.6, "asymmetry": 0.48}, "N": {"Vzz_1e21_V_per_m2": -0.65, "asymmetry": 0.36, "Vzz_axis": "along b (towards a neighbouring Ca)", "isotope": "14N", "quadrupole_coupling_size_MHz": 0.319, "highest_NQR_line_MHz": 0.268}}}, "ground_state": {"method": "r²SCAN", "program": "dft", "energy_above_hull_meV_per_atom": 10, "magnetic_order": "none"}, "notes_on_the_results": {"notes": ["By Löwdin's projections, N's p orbital along the axis of Vzz holds 1.47 electrons, and the two across it 1.45 each on average. These counts move charge from anions to cations, so they compare only between sites with like neighbours, and to about 0.03 electron. In our tests an imbalance of under 0.2 electron followed the gradient poorly.", "At Li, Ca1, Ca2, Ca3, Ca4 and Tl, a coarser mesh of k-points may change the gradient by up to a quarter, or by 0.04 × 10²¹ V/m² where it is small.", "At Li the asymmetry comes out as 0.55, and 7Li's coupling and highest NQR line as 0.02 and 0.011 MHz. Only Vzz is given as a value, and it shows only that the gradient is near zero, since in a metal so small a one may be mostly the k-mesh's noise."]}, "run_times": {"this_property": ["r²SCAN single point with electric field gradients, 2 runs (12 atoms): 9 s (280 k-points) and 18 s (640 k-points) on 16 vCPUs.", "r²SCAN single point (12 atoms, 280 k-points): 18 s on 16 vCPUs (Intel Xeon).", "Together these used 12 vCPU-minutes."]}}